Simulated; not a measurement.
{"formula": "Mn2FeAl", "space_group": "P4mm", "property": "plasma frequency and Fermi velocity", "method": {"name": "r²SCAN", "program": "The DFT code and BoltzTraP2 26.3.1", "known_error": "In our tests on 28 metals, its plasma frequencies missed the measured ones by 13% in the median and were mostly too high, most of all in the magnets Fe and FeSn, at 1.7 and 2.6 times the measured."}, "notes": ["BoltzTraP2 interpolated the bands from 355 irreducible k-points. The sums over the Fermi surface are at 300 K, without spin–orbit coupling. The plasma frequency is Drude's, unscreened. All electrons are taken to have one mean free path λ, which isn't calculated. Correlations that make electrons heavier are left out.", "These are the figures of the magnetic order that is given, and can change much with that order.", "The remaining notes are on the crystal's structure and ground state.", "r²SCAN puts the magnetic metals Cr, Fe and Co too low in energy beside many of their compounds, so one that has been made can seem unstable, most of all where that element is among its competing phases.", "r²SCAN can give a metal moments that are too large, or that the real one lacks, and can choose the wrong order.", "r²SCAN's large moments on Mn made several metals' volumes over 5% too large in our tests."], "values": {"plasma_frequency_eV": 3.56, "rms_fermi_velocity_1e5_m_per_s": 3.6, "resistivity_times_mean_free_path_1e-16_ohm_m2": 16.7, "lowest_plasma_frequency_eV": 3.09, "highest_plasma_frequency_eV": 4.35, "resistivity_times_mean_free_path_along_best_axis_1e-16_ohm_m2": 13.4, "resistivity_times_mean_free_path_along_worst_axis_1e-16_ohm_m2": 19.1, "spin_polarisation_of_current_percent": 44}, "structure": {"cell": {"a": 2.711, "c": 7.301}, "sites": [["Mn", "1a", 0, 0, 0], ["Mn", "1b", 0.5, 0.5, 0.2546], ["Fe", "1a", 0, 0, 0.5091], ["Al", "1b", 0.5, 0.5, 0.7524]], "relaxed_in": "r²SCAN", "starting_structure": "a calculated one from the Alexandria database"}, "ground_state": {"method": "r²SCAN", "program": "dft", "energy_above_hull_meV_per_atom": 76, "magnetic_order": "ferrimagnetic"}, "notes_on_the_results": {"notes": ["The plasma frequency is 3.09 eV in the ab plane and 4.35 along c, with a root mean square of 3.56.", "The resistivity times λ is 19.1 × 10⁻¹⁶ Ω m² in the ab plane and 13.4 along c, with a harmonic mean of 16.7.", "The mean plasma frequency is 3.01 eV for the majority spin and 1.89 eV for the minority spin, which add in squares. In these sums the two spins have 0.35 and 0.15 states per eV and atom, with root-mean-square velocities of 3.63 and 3.53 × 10⁵ m/s. With one relaxation time, the current's spin polarisation is 44%, in favour of the majority spin.", "The remaining notes are on the crystal's structure and ground state.", "Another structure of this formula, one built by analogy with a form of Co₂FeAl, in space group Fm-3m, lies 18 meV per atom below the crystal."]}, "run_times": {"this_property": ["r²SCAN single point with band energies, 3 runs (4 atoms, 3,888 k-points, spin-polarised): from 11 s (bands at 140 k-points) to 19 s (bands at 320 k-points) on 16 vCPUs (AMD EPYC), summing to 48 s.", "BoltzTraP2, band interpolation and Boltzmann transport, 2 runs (4 atoms, 9 bands): 18 s (140 irreducible k-points) and 19 s (355 irreducible k-points) on 4 vCPUs (AMD EPYC).", "Together these used 15 vCPU-minutes."]}}